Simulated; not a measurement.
{"formula": "Sr3Rh7B2", "space_group": "R-3m", "property": "plasma frequency and Fermi velocity", "method": {"name": "r²SCAN", "program": "The DFT code and BoltzTraP2 26.3.1", "known_error": "In our tests on 28 metals, its plasma frequencies missed the measured ones by 13% in the median and were mostly too high, most of all in the magnets Fe and FeSn, at 1.7 and 2.6 times the measured."}, "notes": ["BoltzTraP2 interpolated the bands from 826 irreducible k-points. The sums over the Fermi surface are at 300 K, without spin–orbit coupling. The plasma frequency is Drude's, unscreened. All electrons are taken to have one mean free path λ, which isn't calculated. Correlations that make electrons heavier are left out."], "values": {"plasma_frequency_eV": 3.63, "rms_fermi_velocity_1e5_m_per_s": 3.84, "resistivity_times_mean_free_path_1e-16_ohm_m2": 15.1, "lowest_plasma_frequency_eV": 3.01, "highest_plasma_frequency_eV": 4.63, "resistivity_times_mean_free_path_along_best_axis_1e-16_ohm_m2": 9.36, "resistivity_times_mean_free_path_along_worst_axis_1e-16_ohm_m2": 21.8}, "structure": {"cell": {"a": 5.51, "c": 22.618}, "sites": [["Sr", "3a", 0, 0, 0], ["Sr", "6c", 0, 0, 0.1426], ["Rh", "3b", 0, 0, 0.5], ["Rh", "18h", 0.1627, 0.8373, 0.3984], ["B", "6c", 0, 0, 0.3315]], "relaxed_in": "r²SCAN", "starting_structure": "a calculated one, made by putting other elements into a structure from the Materials Project or the Crystallography Open Database and relaxing it with the learned potential PET-OMat"}, "ground_state": {"method": "r²SCAN", "program": "dft", "energy_above_hull_meV_per_atom": 15, "magnetic_order": "none"}, "notes_on_the_results": {"notes": ["The plasma frequency is 3.01 eV in the ab plane and 4.63 along c, with a root mean square of 3.63. On their own k-mesh, these sums have 0.57 states per eV and atom at the Fermi level.", "The resistivity times λ is 21.8 × 10⁻¹⁶ Ω m² in the ab plane and 9.36 along c, with a harmonic mean of 15.1."]}, "run_times": {"this_property": ["r²SCAN single point with band energies (12 atoms, 245 k-points, bands at 48 k-points): 16 s on 4 vCPUs (AMD EPYC).", "r²SCAN single point with band energies, 6 runs (12 atoms, 245 k-points): from 10 s (bands at 132 k-points) to 26 s (bands at 826 k-points) on 16 vCPUs (AMD EPYC), summing to 2.0 min.", "BoltzTraP2, band interpolation and Boltzmann transport, 4 runs (12 atoms, 11 bands): from 6 s (48 irreducible k-points) to 13 s (826 irreducible k-points) on 4 vCPUs (AMD EPYC), summing to 32 s.", "Together these used 35 vCPU-minutes."]}}